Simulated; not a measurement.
{"formula": "K5TiCl8", "space_group": "Cmmm", "property": "Bader charges", "method": {"name": "r²SCAN+U+rVV10 (U = 1.4 eV on Ti), with Bader's analysis of the density", "program": "our DFT code", "known_error": "In our tests on over 100 crystals, our DFT code's and VASP's mean charges of an element differed by 0.01 e in the median, and by about 0.3 e at most, in perchlorates, where our DFT code's match a calculation with all the electrons."}, "notes": ["Sites are numbered by element in the order of the structure's list, and are given only where an element's atoms differ by 0.05 e or more.", "A Bader charge is not an oxidation state: in a salt it's usually smaller, and in an alloy it also counts how the atoms share the space.", "Our own script averages the atoms' charges, and gives any maximum of the density on a bond between two like atoms of a non-metal or metalloid to those atoms.", "The remaining notes are on the crystal's structure and ground state.", "In our tests on five chlorides and bromides, the gap in r²SCAN with a U was up to 1.5 eV too narrow.", "r²SCAN+U+rVV10 can choose the wrong magnetic order, or give one to a crystal that really has none.", "A U can give moments to a compound with one d electron that really has none, as it does the metal SrVO₃, and VO₂, whose ions really pair."], "caution": "The crystal's structure or ground state is in some doubt; see the notes after the results.", "values": {"mean_charges_e": {"K": 0.86, "Ti": 1.94, "Cl": -0.78}, "charges_of_unlike_sites_e": {"Cl1": -0.85, "Cl2": -0.77, "Cl3": -0.75}, "mean_basin_volumes_Å3": {"K": 21.4, "Ti": 9.6, "Cl": 35.0}}, "structure": {"cell": {"a": 8.721, "b": 12.229, "c": 8.662}, "sites": [["K", "2a", 0, 0, 0], ["K", "8m", 0.25, 0.25, 0.2492], ["Ti", "2d", 0, 0, 0.5], ["Cl", "4i", 0, 0.2479, 0], ["Cl", "4j", 0, 0.204, 0.5], ["Cl", "8o", 0.1995, 0, 0.3025]], "relaxed_in": "r²SCAN+U+rVV10 (U = 1.4 eV on Ti)", "starting_structure": "a calculated one, made by putting other elements into a structure from the Materials Project or the Crystallography Open Database and relaxing it with the learned potential PET-OMat"}, "ground_state": {"method": "r²SCAN+U+rVV10", "program": "our DFT code", "energy_above_hull_meV_per_atom": 47, "magnetic_order": "ferromagnetic", "kind_of_order_is_decided_in_this_method": false}, "notes_on_the_results": {"notes": ["The basins leave out 14% of the cell, where the density is under 0.001 electrons per bohr³.", "The remaining notes are on the crystal's structure and ground state.", "The magnetic order is undecided, since the lowest states are too close to rank with confidence. The spins lie 7.5 Å or more apart and hardly couple, so they would be paramagnetic at all but the lowest temperatures.", "The gap depends on the order: in r²SCAN+U+rVV10 and on the same k-points, another state, with opposed spins and no net moment, has a gap that is 0.07 eV wider."]}, "run_times": {"this_property": ["Our DFT code, r²SCAN+U+rVV10 single point with Bader charges (14 atoms, 90 k-points, spin-polarised): 42 s on 16 vCPUs (Intel Xeon)."]}}